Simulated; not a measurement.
{"formula": "Ca6Mg5Al2Si11O36", "space_group": "P1", "property": "effective masses", "method": {"name": "r²SCAN without spin–orbit coupling or phonons, as the bare bands' conductivity masses, averaged over each edge's carriers at 300 K", "program": "The DFT code and BoltzTraP2 26.3.1", "known_error": "We have no test on bands as narrow as its holes', whose masses depend strongly on the functional, and whose real carriers often hop as small polarons, while in our tests the electrons' masses of 12 semiconductors were 8% off HSE06's."}, "notes": ["A carrier's mass is the harmonic mean over directions.", "The distance to the next band is the least at one k-point, among the states within 0.1 eV of the edge.", "A density-of-states mass gives the effective density of states at 300 K, and can lie under the conductivity mass where a band isn't parabolic.", "Values are capped at 50 mₑ. A heavier mass is only rough, and the interpolation's noise can make it far too light.", "The calculated cell is nearly 3 copies of a smaller one. That folds the bands, so the next band can be the same one, brought from another wavevector.", "The remaining notes are on the crystal's structure and ground state.", "The gap in r²SCAN is typically 20 to 30% too narrow, by our tests."], "structure": {"cell": {"a": 6.576, "b": 6.573, "c": 15.815, "alpha": 78.02, "beta": 78.24, "gamma": 84.58}, "sites": [["Ca", "1a", 0, 0, 0], ["Ca", "1a", 0.0065, 0.997, 0.6689], ["Ca", "1a", 0.6032, 0.3919, 0.5008], ["Ca", "1a", 0.6076, 0.39, 0.8351], ["Ca", "1a", 0.6089, 0.4003, 0.1651], ["Ca", "1a", 1.0034, 0.9996, 0.3335], ["Mg", "1a", 0.2135, 0.7877, 0.5003], ["Mg", "1a", 0.2137, 0.7908, 0.1664], ["Mg", "1a", 0.3958, 0.6062, 0.3334], ["Mg", "1a", 0.3984, 0.61, 0.9982], ["Mg", "1a", 0.3992, 0.6022, 0.6668], ["Al", "1a", 0.2228, 0.7878, 0.8329], ["Al", "1a", 0.6969, 0.8846, 0.8427], ["Si", "1a", 0.1117, 0.3157, 0.4943], ["Si", "1a", 0.1134, 0.3211, 0.1601], ["Si", "1a", 0.1172, 0.3125, 0.826], ["Si", "1a", 0.4985, 0.0779, 0.3399], ["Si", "1a", 0.4992, 0.0807, 0.0081], ["Si", "1a", 0.5047, 0.0759, 0.6759], ["Si", "1a", 0.684, 0.8888, 0.5067], ["Si", "1a", 0.6845, 0.8933, 0.1742], ["Si", "1a", 0.9245, 0.5046, 0.3275], ["Si", "1a", 0.927, 0.503, 0.6606], ["Si", "1a", 0.931, 0.5064, 0.9903], ["O", "1a", 0.1007, 0.671, 0.2974], ["O", "1a", 0.1042, 0.6686, 0.6311], ["O", "1a", 0.1081, 0.6751, 0.9569], ["O", "1a", 0.1911, 0.0862, 0.1901], ["O", "1a", 0.1955, 0.0828, 0.5248], ["O", "1a", 0.2011, 0.0752, 0.8541], ["O", "1a", 0.277, 0.4931, 0.464], ["O", "1a", 0.2771, 0.4969, 0.7992], ["O", "1a", 0.2797, 0.4974, 0.1301], ["O", "1a", 0.3325, 0.9013, 0.3694], ["O", "1a", 0.333, 0.9025, 0.0365], ["O", "1a", 0.3383, 0.8936, 0.7108], ["O", "1a", 0.4084, 0.312, 0.9775], ["O", "1a", 0.409, 0.3052, 0.6452], ["O", "1a", 0.417, 0.3111, 0.3082], ["O", "1a", 0.4866, 0.725, 0.8668], ["O", "1a", 0.5083, 0.7217, 0.5367], ["O", "1a", 0.5086, 0.7265, 0.2029], ["O", "1a", 0.6311, 0.0761, 0.0891], ["O", "1a", 0.6362, 0.0666, 0.4184], ["O", "1a", 0.6547, 0.0721, 0.7466], ["O", "1a", 0.6686, 0.0286, 0.5843], ["O", "1a", 0.6784, 0.0279, 0.2531], ["O", "1a", 0.683, 0.0357, 0.9249], ["O", "1a", 0.6911, 0.5853, 0.358], ["O", "1a", 0.6941, 0.5846, 0.6916], ["O", "1a", 0.6975, 0.5906, 0.017], ["O", "1a", 0.9162, 0.809, 0.1414], ["O", "1a", 0.9176, 0.8077, 0.4767], ["O", "1a", 0.9367, 0.3675, 0.2486], ["O", "1a", 0.9363, 0.3642, 0.5825], ["O", "1a", 0.9474, 0.3571, 0.9158], ["O", "1a", 0.9552, 0.8034, 0.8108], ["O", "1a", 0.9728, 0.3268, 0.4158], ["O", "1a", 0.9738, 0.3387, 0.0814], ["O", "1a", 0.9772, 0.3268, 0.749]], "relaxed_in": "r²SCAN", "starting_structure": "a calculated one from the Materials Project"}, "values": {"electron_mass_mₑ": 0.47, "electron_masses_by_direction_mₑ": {"at 18° from [111]": 0.43, "at 3° from [1−10]": 0.48, "at 10° from [11−1]": 0.5}, "electron_density_of_states_mass_mₑ": 0.46, "effective_density_of_conduction_states_at_300_K_per_cm3": 7.9e+18, "distance_to_the_next_conduction_band_eV": 0.59, "hole_mass_mₑ": 30, "hole_masses_by_direction_mₑ": {"at 5° from b": 12, "at 12° from a": "over 50", "at 5° from the normal to the ab plane": "over 50"}, "hole_density_of_states_mass_mₑ": 12, "effective_density_of_valence_states_at_300_K_per_cm3": 1.1e+21, "distance_to_the_next_valence_band_eV": 0.08}, "ground_state": {"method": "r²SCAN", "program": "dft", "energy_above_hull_meV_per_atom": 5, "magnetic_order": "none"}, "notes_on_the_results": {"notes": ["Holes: 12.2 mₑ at 5° from b, 66 at 12° from a and 240 at 5° from the normal to the ab plane, with a harmonic mean of 29.6. Their density-of-states mass, with all bands and valleys, is 12.1 mₑ. At the edge's own wavevector, the next band lies 0.11 eV lower. Among the states within 0.1 eV of the edge, that vertical distance falls to about 0.08 eV."]}, "run_times": {"this_property": ["r²SCAN single point with band energies, 6 runs (60 atoms, 18 k-points): from 19 s (bands at 1 k-point) to 5.0 min (bands at 320 k-points) on 16 vCPUs (AMD EPYC), summing to 17 min.", "BoltzTraP2, band interpolation and Boltzmann transport (60 atoms, 11 bands, 339 irreducible k-points): 7 s on 4 vCPUs (AMD EPYC).", "Together these used 4.5 vCPU-hours."]}}